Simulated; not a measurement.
{"formula": "CsVMoO6", "space_group": "P3", "property": "effective masses", "method": {"name": "r²SCAN without spin–orbit coupling or phonons, as the bare bands' conductivity masses, averaged over each edge's carriers at 300 K", "program": "The DFT code and BoltzTraP2 26.3.1"}, "notes": ["A carrier's mass is the harmonic mean over directions.", "The distance to the next band is the least at one k-point, among the states within 0.1 eV of the edge.", "Values are capped at 50 mₑ. A heavier mass is only rough, and the interpolation's noise can make it far too light.", "The remaining notes are on the crystal's structure and ground state.", "In a chromate or an alkali metal's vanadate, the gap in r²SCAN can be too wide, as four were by 15 to 23% in our tests."], "caution": "Some of these results are doubtful; see the notes after them.", "values": {"electron_mass_mₑ": 3.2, "electron_masses_by_direction_mₑ": {"in the ab plane": 2.1, "along c": "over 50"}, "electron_density_of_states_mass_mₑ": 8.7, "effective_density_of_conduction_states_at_300_K_per_cm3": 6.4e+20, "conduction_bottom_at": "M", "distance_to_the_next_conduction_band_eV": 0.24, "hole_mass_mₑ": 4.5, "hole_masses_by_direction_mₑ": {"in the ab plane": 4.5, "along c": 4.3}, "hole_density_of_states_mass_mₑ": 5.8, "effective_density_of_valence_states_at_300_K_per_cm3": 3.5e+20, "valence_top_at": "Γ", "distance_to_the_next_valence_band_eV": 0.13}, "structure": {"cell": {"a": 5.112, "c": 6.699}, "sites": [["Cs", "1a", 0, 0, 0], ["V", "1b", "1/3", "2/3", 0.4411], ["Mo", "1c", "2/3", "1/3", 0.5375], ["O", "3d", 0.0019, 0.5967, 0.3282], ["O", "3d", 0.0064, 0.3932, 0.6537]], "relaxed_in": "r²SCAN", "starting_structure": "a calculated one from the Alexandria database"}, "ground_state": {"method": "r²SCAN", "program": "dft", "energy_above_hull_meV_per_atom": 48, "magnetic_order": "none"}, "notes_on_the_results": {"notes": ["Electrons, whose edge lies at M: 2.13 mₑ in the ab plane and 100 along c, with a harmonic mean of 3.16. Their density-of-states mass, with all bands and valleys, is 8.70 mₑ. At the edge's own wavevector, the next band lies 0.42 eV higher. Among the states within 0.1 eV of the edge, that vertical distance falls to about 0.24 eV."], "on_the_method": {"known_error": "We have no test on bands as narrow as its electrons' and holes', whose masses depend strongly on the functional, and whose real carriers often hop as small polarons."}}, "run_times": {"this_property": ["r²SCAN single point with band energies (9 atoms, 72 k-points, bands at 68 k-points): 18 s on 4 vCPUs (Intel Xeon).", "r²SCAN single point with band energies, 3 runs (9 atoms, 72 k-points): from 12 s (bands at 300 k-points) to 19 s (bands at 320 k-points) on 16 vCPUs (Intel Xeon), summing to 45 s.", "BoltzTraP2, band interpolation and Boltzmann transport (9 atoms, 6 bands, 328 irreducible k-points): 7 s on 4 vCPUs (AMD EPYC).", "Together these used 14 vCPU-minutes."]}}